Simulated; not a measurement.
{"formula": "MgFe6Sn6", "space_group": "P6/mmm", "property": "orbital make-up of the electronic states", "method": {"name": "r²SCAN, with Löwdin's projections of the states", "program": "our DFT code", "known_error": "In our tests on 61 crystals, our DFT code and VASP agreed within 0.05 eV on a centre and 1 point on a share nine times in ten, but another choice of orbitals often changes a share by 10 to 60% of itself, and typically moves a centre by 0.1 eV, or by 0.3 for an early metal's d and 0.7 for a metal's p."}, "notes": ["Our DFT code projects the states on free atoms' orbitals, made orthogonal by Löwdin's method, and our own script averages over energy, so counts and shares are approximate.", "A shell's centre is the mean energy of the middle 80% of its filled states, over all its element's atoms, and its marks are the means around their 10% and 90% points. Its count includes its share of the bonds, so a formally empty shell has one too.", "Energies are from the Fermi level, and states are counted down to −12 eV, or −17 for Sn 5s and Sn 5p. A shell may have gaps between its marks, so its centre is a mean and needn't be a level. Weight in a distant band can pull a mark far out, and the centre too.", "Densities of states are of both spins, and are converged to about 5%, except beside narrow peaks and in dips. Those at the Fermi level are averaged over about 0.1 eV, so beside a steep edge they take in its tail.", "The rest of the states lies in shells that aren't named, such as most elements' outer s, or in no orbital, as between the atoms. Most metals' empty p shells aren't projected on, so their neighbours' counts and shares take in part of that weight.", "These states are calculated without spin–orbit coupling, which would split Sn 5p.", "The remaining notes are on the crystal's structure and ground state.", "r²SCAN puts the magnetic metals Cr, Fe and Co too low in energy beside many of their compounds, so one that has been made can seem unstable, most of all where that element is among its competing phases. r²SCAN puts grey tin, the reference for Sn, about 0.1 eV per atom too far below white tin, the metal (against the real difference in Mehl et al., arXiv:2010.07168). So a metal's formation energy can be about 0.1 eV too high for each Sn atom, as our fit to measured intermetallics also finds, with a wide scatter. That changes its energy above the hull only where elemental Sn is a competing phase.", "r²SCAN can give a metal moments that are too large, or that the real one lacks, and can choose the wrong order."], "values": {"filled_shells": {"Fe 3d": {"electrons_per_atom": 6.8, "centre_eV": -2.88, "lower_mark_eV": -4.6, "upper_mark_eV": -1.0}, "Sn 5s": {"electrons_per_atom": 1.5, "centre_eV": -8.01, "lower_mark_eV": -10.9, "upper_mark_eV": -3.2}, "Sn 5p": {"electrons_per_atom": 3.1, "centre_eV": -3.85, "lower_mark_eV": -8.0, "upper_mark_eV": -1.0}}, "states_at_the_fermi_level_per_eV_per_atom": 0.22, "mean_states_per_eV_per_atom_in_ranges_from_the_fermi_level": {"−1.5 to 0 eV": 0.62, "−0.3 to 0 eV": 0.29, "0 to 0.3 eV": 0.25, "0 to 1.5 eV": 0.8}, "shares_at_the_fermi_level_percent": {"Fe 3d": 63, "Sn 5p": 23, "Sn 5s": 5, "the rest": 8}, "states_at_the_fermi_level_per_eV_per_atom_of_its_element": {"Fe 3d": 0.3, "Sn 5s": 0.026, "Sn 5p": 0.11}}, "structure": {"cell": {"a": 5.376, "c": 8.922}, "sites": [["Mg", "1a", 0, 0, 0], ["Fe", "6i", 0.5, 0, 0.2469], ["Sn", "2c", "1/3", "2/3", 0], ["Sn", "2d", "1/3", "2/3", 0.5], ["Sn", "2e", 0, 0, 0.3307]], "relaxed_in": "r²SCAN", "starting_structure": "a guess, made by putting other elements into another crystal's structure, and relaxing or resizing it with learned potentials"}, "ground_state": {"method": "r²SCAN", "program": "our DFT code", "energy_above_hull_meV_per_atom": 97, "magnetic_order": "antiferromagnetic"}, "notes_on_the_results": {"notes": ["Within 1.5 eV of the Fermi level the density of states, per eV and atom and averaged over about 0.1 eV, is highest (1.44) at +1.25 eV. Within 1.5 eV of the Fermi level it is lowest (0.19) at +0.05 eV."]}, "run_times": {"this_property": ["Our DFT code, r²SCAN single point with density of states (13 atoms, 256 k-points, 1,568-point k-mesh for the density of states, spin-polarised): 79 s on 16 vCPUs (AMD EPYC)."]}}